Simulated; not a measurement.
{"formula": "LaRhGa6", "space_group": "P4/mmm", "property": "plasma frequency and Fermi velocity", "method": {"name": "r²SCAN", "program": "The DFT code and BoltzTraP2 26.3.1", "known_error": "In our tests on 28 metals, its plasma frequencies missed the measured ones by 13% in the median and were mostly too high, most of all in the magnets Fe and FeSn, at 1.7 and 2.6 times the measured."}, "notes": ["BoltzTraP2 interpolated the bands from 324 irreducible k-points. The sums over the Fermi surface are at 300 K, without spin–orbit coupling. The plasma frequency is Drude's, unscreened. All electrons are taken to have one mean free path λ, which isn't calculated. Correlations that make electrons heavier are left out."], "structure": {"cell": {"a": 4.312, "c": 8.053}, "sites": [["La", "1a", 0, 0, 0], ["Rh", "1b", 0, 0, 0.5], ["Ga", "2h", 0.5, 0.5, 0.1508], ["Ga", "4i", 0, 0.5, 0.3333]], "relaxed_in": "r²SCAN", "starting_structure": "a calculated one from the Open Quantum Materials Database"}, "values": {"plasma_frequency_eV": 4.97, "rms_fermi_velocity_1e5_m_per_s": 7.57, "resistivity_times_mean_free_path_1e-16_ohm_m2": 15.7, "lowest_plasma_frequency_eV": 4.11, "highest_plasma_frequency_eV": 5.35, "resistivity_times_mean_free_path_along_best_axis_1e-16_ohm_m2": 13.4, "resistivity_times_mean_free_path_along_worst_axis_1e-16_ohm_m2": 24.0}, "ground_state": {"method": "r²SCAN", "program": "dft", "energy_above_hull_meV_per_atom": 0, "magnetic_order": "none"}, "notes_on_the_results": {"notes": ["The plasma frequency is 5.35 eV in the ab plane and 4.11 along c, with a root mean square of 4.97. On their own k-mesh, these sums have 0.31 states per eV and atom at the Fermi level.", "The resistivity times λ is 13.4 × 10⁻¹⁶ Ω m² in the ab plane and 24.0 along c, with a harmonic mean of 15.7."]}, "run_times": {"this_property": ["r²SCAN single point with band energies, 2 runs (8 atoms, 294 k-points): 12 s (bands at 60 k-points) and 24 s (bands at 140 k-points) on 4 vCPUs (AMD EPYC).", "r²SCAN single point with band energies, 3 runs (8 atoms, 294 k-points): from 10 s (bands at 324 k-points) to 12 s (bands at 320 k-points) on 16 vCPUs (AMD EPYC), summing to 33 s.", "BoltzTraP2, band interpolation and Boltzmann transport, 3 runs (8 atoms, 5 bands): from 10 s (324 irreducible k-points) to 22 s (140 irreducible k-points) on 4 vCPUs (Intel Xeon), summing to 48 s.", "Together these used 14 vCPU-minutes."]}}